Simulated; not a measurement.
{"formula": "Lu2Ti2O7", "space_group": "Fd-3m", "property": "core-level shift in X-ray photoemission", "of": {"line": "Ti 2p", "reference": "titanium, in space group 194"}, "method": {"name": "r²SCAN without spin–orbit coupling, with a core electron taken out of one atom in a supercell of 88 atoms, and the valence electrons relaxed (ΔSCF). Our own script subtracts the reference crystal's result", "program": "VASP 6.6.1, with our DFT code and pydefect 0.10.1 for a charged supercell's images", "known_error": "In our tests on 16 lines of oxides with a gap, 11 shifts were 0.4 to 1.5 eV above the measured ones, by 1.1 on average, and the others, which were Ti's and those of the narrow-gap Bi₂O₂Se, were up to 0.8 below them."}, "notes": ["The hole leaves the supercell charged. The screening part includes a correction of +0.37 eV for its periodic images, with the electrons' permittivity of 5.5 that our DFT code gives in r²SCAN.", "Counted from the valence band's top, as the known error's measurements of such crystals are too, a shift tells as much of that top as of the atom's charge. Counted from the Fermi level, as most spectra are, the line would lie higher by up to that top's real distance from the conduction band. The top is r²SCAN's, whose error differs between kinds of state, so a small shift between two crystals with unlike tops may be the functional's.", "The f states of Lu are treated as ordinary bands, without spin–orbit coupling or a correction for their correlation. If they lie at the valence band's top, the energy, which is counted from there, is less sure than usual.", "A positive shift is a higher binding energy than the reference's. The initial-state part is from the level's depth in the ground state, and the screening part is positive where the hole is screened less well than in the reference. Satellites, vibrations and surfaces are left out.", "The level's depth is from the crystal's own cell, and the screening part from two runs of the supercell with the same settings, with the hole and without. There the hole's atom is a species of its own, and the others may have softer PAW files.", "The reference was calculated at its measured structure.", "The remaining notes are on the crystal's structure and ground state.", "A real form can lie above another if it is made at high pressure or temperature. DFT can also misrank two forms, as r²SCAN puts rutile above anatase, and hcp Co above bcc.", "In a wide-gap oxide of Ti, V, Nb, Ta, Mo or W, the gap in r²SCAN is typically 0 to 15% below the measured edge of absorption, by our tests."], "structure": {"origin_choice": 2, "cell": {"a": 9.999}, "sites": [["Lu", "16c", 0, 0, 0], ["Ti", "16d", 0.5, 0.5, 0.5], ["O", "8a", 0.125, 0.125, 0.125], ["O", "48f", 0.4179, 0.125, 0.125]], "relaxed_in": "r²SCAN", "starting_structure": "a calculated one from the Materials Project"}, "values": {"binding_energy_from_the_valence_band_top_eV": 455.43, "binding_energy_shift_eV": 1.63, "initial_state_part_eV": -0.17, "screening_part_eV": 1.8, "counted_from": "the valence band's top", "reference_counted_from": "the Fermi level"}, "ground_state": {"method": "r²SCAN", "program": "our DFT code", "energy_above_hull_meV_per_atom": 19, "magnetic_order": "none"}, "notes_on_the_results": {"notes": ["The remaining notes are on the crystal's structure and ground state.", "The crystal lies 19 meV per atom above another structure of this formula, one built by analogy with a form of Tb₂Ti₂O₇, in space group P2_1."]}, "run_times": {"this_property": ["Our DFT code, r²SCAN DFPT permittivity and Born charges with their ground state (22 atoms, 4×4×4 k-mesh, 4×4×4 k-mesh for the density and further k-points of its own for the field's response): 15 s on 16 vCPUs (AMD EPYC).", "pydefect, image-charge correction: 2 s on 4 vCPUs (AMD EPYC).", "Its runs, timed or not, include those on its reference."]}}